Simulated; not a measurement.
{"what": "The passage of one Ca atom through monolayer 1H-MoSe₂ with no defect.", "series": ["Metals through monolayer 1H-MoSe₂ with no defect (the metal changes)", "Ca through openings in monolayer 1H-MoSe₂ (the opening changes)", "Ca through sheets with no defect (the sheet changes)"], "method": "Plane-wave PAW DFT in our DFT code, with a smooth cutoff about 450 eV, Gaussian smearing of 0.01 eV, a dipole correction and a search for lower electronic states at each minimum and top. Structures, and every value that names no other method, are from r²SCAN+rVV10 on Γ alone, at its own lattice constant. The values of HSE06+rVV10, rev-vdW-DF2, RPBE are single points at those structures, and not their own minima or saddles. HSE06's rVV10 has our DFT code's own fitted damping. RPBE has no dispersion. VASP 6.6.1 repeated r²SCAN+rVV10's single points with its own PAW datasets, at 600 eV. Each value under energies includes the change that r²SCAN+rVV10 gave on a Γ-centred 3×3 k-mesh. The periodic cell is neutral, with one guest, and the sheet free-standing, with no substrate, metal film or field. Energies are static, with no zero-point or thermal terms, and with collinear spin and no spin–orbit coupling.", "search": "The learned potential PET-MAD-S 1.6 proposed the structures: it dropped the atom on up to ten spots of each face (or of one, where they're alike) and put it at 16 random places in the sheet, all within 2.5 Å of the cell's middle, and relaxed 10 ways through, of which 2 had their minima relaxed in DFT. The minima and tops given here were then relaxed in r²SCAN+rVV10, with every atom free and the cell fixed, the tops by a climbing elastic band. The atom was also dropped on any of the usual sites that those lacked in r²SCAN+rVV10 itself. The path is the lowest over all those hops, which may be joined through copies by symmetry. Hops that looked far lower than the highest weren't climbed. No path was tried on which the atom stays behind in place of one of the sheet's, so a lower route may exist. The landings and the path were chosen on the coarser k-mesh. In choosing the deepest minimum, one more within 0.15 eV of the lowest was also compared on the finer one.", "lab_check": "The barriers are unchecked, as we found no measured one for a metal's passage through a known opening. Against related measurements, mostly on supported sheets or bulk crystals, r²SCAN+rVV10 missed two of our marks. Taking a top under the free atom's energy plus 0.3 eV as passable, it gave 4 of 5 reported outcomes (3 of them inferred with DFT's help), but not the only one that was blocked, Au at bilayer silica. For K on graphene it gave a binding 46% (0.46 eV) stronger, and a height just over 7% lower, than those on graphite, against marks of 25% and 7%. It met our marks on 6 bond lengths in graphene's holes (1.2% off on average; 4 are EXAFS fits of N-doped carbon powders) and on adatoms' sites and magnetism (5 of 6 right, but not Co's site).", "known_errors": "The search can miss a lower path or minimum. A second one, with other random starts and twice the effort, moved 5 of 58 random cases' barriers by over 0.1 eV: one down by 0.4 eV (53%), and four up by 8 to 14%. Another learned potential led DFT to a barrier over 0.1 eV lower in 2 of 27 (by 4 to 5%), and to such a deeper minimum in 1 of 28 (by 7% of its binding). Cells about twice as large moved 10 barriers by 0.05 eV on average (1.5% of their mean, but 45% of the smallest), and their binding energies by up to 7%, though the cases that depend most on the k-mesh weren't among them. In 4 cases VASP, on the same structures, differed by up to 0.02 eV in the barrier (at most 8%) and up to 0.13 eV in the binding energy (29% of that one).", "definitions": "A minimum counts if the guest has pulled none of the sheet's atoms from its place, or else only where no other was found. A landing is the lowest such one that an atom dropped from that side relaxed into, which can lie within the sheet, or at which the proposed paths stopped at over 2.2 Å from the middle on that side, if the way from there has the same top. A barrier is the path's top over that landing, so it leaves out the energy to get away again afterwards. The binding energy is the free atom's and the empty sheet's, less that of the deepest minimum that counts, which needn't lie on the path. A height is over the sheet's middle plane, as that lies about the atom. The solid metal is fcc Ca.", "empty_sheet": {"cell": "Mo27Se54", "unstrained_lattice_constant_A": 3.304, "faces_are_alike": true, "widest_straight_channel_radius_to_the_nuclei_A": 1.91, "cell_moment_muB": {"r²SCAN+rVV10": 0.0, "HSE06+rVV10": 0.0, "rev-vdW-DF2": 0.0, "RPBE": 0.0, "r²SCAN+rVV10 in VASP": 0.0}, "highest_filled_and_lowest_empty_level_from_the_upper_vacuum_eV": {"r²SCAN+rVV10": [-5.58, -4.01], "HSE06+rVV10": [-5.81, -3.87]}}, "free_atom_moment_muB": {"r²SCAN+rVV10": 0.0, "HSE06+rVV10": 0.0, "rev-vdW-DF2": 0.0, "RPBE": 0.0, "r²SCAN+rVV10 in VASP": 0.0}, "outcome": "In r²SCAN+rVV10 the cell's moment is 2 μB at the upper landing and 0 at the top, so the barrier assumes that the spin changes freely on the way.", "energies": {"barrier_from_above_eV": {"r²SCAN+rVV10": 3.95, "HSE06+rVV10": 3.66, "rev-vdW-DF2": 3.79, "RPBE": 4.03}, "binding_energy_eV": {"r²SCAN+rVV10": 1.43, "HSE06+rVV10": 1.22, "rev-vdW-DF2": 1.02, "RPBE": 0.44}, "top_over_the_free_atom_eV": {"r²SCAN+rVV10": 2.52, "HSE06+rVV10": 2.44, "rev-vdW-DF2": 2.77, "RPBE": 3.59, "r²SCAN+rVV10 in VASP": 2.53}, "deepest_minimum_over_the_solid_metal_eV": {"r²SCAN+rVV10": 0.81}, "top_over_the_solid_metal_eV": {"r²SCAN+rVV10": 4.76}}, "agreement": {"barrier_from_above": "The 4 functionals span 0.37 eV (9% of r²SCAN+rVV10's value), and agree on the sign.", "binding_energy": "The 4 functionals span 0.99 eV (69% of r²SCAN+rVV10's value), and agree on the sign.", "top_over_the_free_atom": "The 4 functionals span 1.15 eV (46% of r²SCAN+rVV10's value), and agree on the sign."}, "rates": {"about": "log₁₀ of the passages a second of an atom at the upper landing, by Arrhenius's law with an assumed, and not calculated, attempt frequency of 10¹³ per second. It leaves out getting away on the far side, and the atom's leaving by easier ways.", "at_100_C": {"r²SCAN+rVV10": -40.3, "HSE06+rVV10": -36.4, "rev-vdW-DF2": -38.2, "RPBE": -41.4, "spread_in_decades": 5.0}, "at_400_C": {"r²SCAN+rVV10": -16.6, "HSE06+rVV10": -14.4, "rev-vdW-DF2": -15.4, "RPBE": -17.2, "spread_in_decades": 2.8}}, "landing_from_above": {"height_A": 3.7, "nearest_neighbours_A": {"Se": [2.85, 2.85, 2.85]}, "guest_hirshfeld_moment_muB": 0.57, "guest_bader_charge_e": 1.11, "largest_move_of_a_sheet_atom_A": 0.07, "cell_moment_muB": {"r²SCAN+rVV10": 2.0, "HSE06+rVV10": 2.0, "rev-vdW-DF2": 0.0, "RPBE": 0.0}, "about_the_moments": "On the finer k-mesh r²SCAN+rVV10 gives the cell 0.22 μB, so these moments, and the splitting of any levels, come partly from the coarser one.", "highest_filled_and_lowest_empty_level_from_the_upper_vacuum_eV": {"r²SCAN+rVV10": [-3.67, -3.59], "HSE06+rVV10": [-3.73, -3.45]}}, "top_of_the_path": {"height_A": -0.78, "nearest_neighbours_A": {"Se": [2.48, 2.72, 2.8, 2.8], "Mo": [2.56, 3.07, 3.07]}, "guest_hirshfeld_moment_muB": 0.0, "guest_bader_charge_e": 1.25, "sheet_bonds_opened": ["Mo–Se from 2.53 to 4.04 Å", "Mo–Se from 2.53 to 5.02 Å"], "sheet_bonds_made": ["Mo–Se from 4.16 to 2.61 Å", "Mo–Se from 4.16 to 2.60 Å"], "largest_move_of_a_sheet_atom_A": 1.69, "cell_moment_muB": {"r²SCAN+rVV10": 0.0, "HSE06+rVV10": 0.0, "rev-vdW-DF2": 0.0, "RPBE": 0.0, "r²SCAN+rVV10 in VASP": 0.0}, "highest_filled_and_lowest_empty_level_from_the_upper_vacuum_eV": {"r²SCAN+rVV10": [-5.07, -4.7], "HSE06+rVV10": [-5.42, -4.62]}, "energy_of_bending_the_sheet_alone_eV": 6.5}, "path": {"about": "From above to below, in r²SCAN+rVV10, without the finer mesh. Energies count from the landing from above, and the images' include the smearing's entropy.", "steps": [{"minimum_eV": 0.0, "height_A": 3.7, "nearest_neighbours_A": {"Se": [2.85, 2.85, 2.85]}}, {"hop": "climbed", "top_eV": 4.01, "images_height_A": [3.7, 3.15, 2.25, 1.04, 0.11, -0.78, -1.87, -3.04, -3.7], "images_eV": [0.0, 1.18, 2.89, 3.98, 3.96, 4.01, 3.16, 1.7, 0.0], "images_cell_moment_muB": [2.0, 2.0, 0.0, 0.0, 0.0, 0.0, 0.0, 2.0, 2.0]}, {"minimum_eV": 0.0, "height_A": -3.7, "nearest_neighbours_A": {"Se": [2.85, 2.85, 2.85]}}], "higher_paths_tops_eV": [5.18]}, "structures": {"about": "Cartesian positions in Å, from r²SCAN+rVV10, of the guest and of 24 of the sheet's atoms about its way.", "cell": [[14.866, 8.583, 0.0], [-14.866, 8.583, 0.0], [0.0, 0.0, 17.0]], "empty": ["Mo 3.30 1.91 0.00", "Se -3.30 3.81 1.66", "Se -3.30 3.81 -1.66", "Mo 0.00 1.91 0.00", "Se 1.65 0.95 1.66", "Se 1.65 0.95 -1.66", "Mo -1.65 4.77 0.00", "Se 0.00 3.81 1.66", "Se 0.00 3.81 -1.66", "Mo 1.65 4.77 0.00", "Mo 0.00 -3.81 0.00", "Mo -1.65 -0.95 0.00", "Se 0.00 -1.91 1.66", "Se 0.00 -1.91 -1.66", "Mo 1.65 -0.95 0.00", "Se 3.30 -1.91 1.66", "Se 3.30 -1.91 -1.66", "Se -3.30 -1.91 1.66", "Se -3.30 -1.91 -1.66", "Se -4.96 0.95 1.66", "Se -4.96 0.95 -1.66", "Mo -3.30 1.91 0.00", "Se -1.65 0.95 1.66", "Se -1.65 0.95 -1.66"], "landing_from_above": ["Ca 0.00 1.91 3.74", "Mo 3.32 1.93 0.02", "Se -3.34 3.83 1.68", "Se -3.31 3.82 -1.65", "Mo 0.00 1.91 0.07", "Se 1.71 0.92 1.68", "Se 1.64 0.96 -1.61", "Mo -1.68 4.78 0.02", "Se 0.00 3.88 1.68", "Se 0.00 3.80 -1.61", "Mo 1.68 4.77 0.02", "Mo 0.00 -3.83 0.00", "Mo -1.64 -0.98 0.02", "Se 0.00 -1.94 1.68", "Se 0.00 -1.92 -1.65", "Mo 1.64 -0.98 0.02", "Se 3.32 -1.93 1.66", "Se 3.29 -1.91 -1.65", "Se -3.32 -1.93 1.66", "Se -3.29 -1.91 -1.65", "Se -4.98 0.95 1.66", "Se -4.95 0.96 -1.65", "Mo -3.32 1.93 0.02", "Se -1.70 0.92 1.68", "Se -1.64 0.96 -1.61"], "top_of_the_path": ["Ca -0.60 1.56 -0.95", "Mo 3.70 1.66 0.03", "Se -3.28 3.71 1.54", "Se -3.32 3.79 -1.74", "Mo 1.46 2.75 -0.02", "Se 1.77 0.88 1.60", "Se 2.00 0.88 -1.74", "Mo -1.69 4.85 -0.08", "Se 0.00 3.95 1.60", "Se 0.11 4.15 -1.74", "Mo 1.64 5.24 0.03", "Mo -0.02 -3.78 -0.03", "Mo -1.85 -1.13 -0.17", "Se -0.08 -1.83 1.54", "Se -0.03 -1.91 -1.74", "Mo 1.70 -1.03 -0.08", "Se 3.32 -1.92 1.65", "Se 3.40 -1.96 -1.67", "Se -3.38 -1.95 1.63", "Se -3.54 -2.11 -1.71", "Se -5.04 0.91 1.63", "Se -5.25 0.85 -1.71", "Mo -3.55 1.82 -0.17", "Se -1.82 0.86 1.37", "Se -2.43 0.50 -2.26"]}, "run_times": ["relaxation with r²SCAN+rVV10 in our DFT code (3 atoms): 7 s on 8 vCPUs (AMD EPYC).", "starting structures, relaxed by the learned potential PET-MAD-S 1.6 (81 atoms): 41 s on 4 vCPUs (AMD EPYC).", "r²SCAN+rVV10 relaxations in our DFT code, with searches for lower electronic states, 7 runs (81 to 82 atoms): 140 to 3,959 s each on 16 vCPUs (AMD EPYC, AMD EPYC 9755, Intel Xeon).", "a search for resting places and paths, by the learned potential PET-MAD-S 1.6 (82 atoms): 962 s on 8 vCPUs (AMD EPYC).", "r²SCAN+rVV10 climbing elastic band in our DFT code, with a search for lower electronic states at its top, 3 runs (82 atoms): 3,597 to 9,150 s each on 16 vCPUs (Intel Xeon).", "single points in our DFT code, with searches for lower electronic states, by r²SCAN+rVV10, rev-vdW-DF2, RPBE, 5 runs (1 to 82 atoms): 50 to 4,688 s each on 16 vCPUs (AMD EPYC, AMD EPYC 9755, Intel Xeon).", "HSE06+rVV10 single point in our DFT code, started from r²SCAN+rVV10's, with searches for lower electronic states, 4 runs (1 to 82 atoms): 21 to 121 s each on one H100.", "single points in our DFT code, with searches for lower electronic states, by r²SCAN+rVV10 (81 atoms): 423 s on 16 vCPUs (Intel Xeon).", "r²SCAN+rVV10 relaxation of the solid metal in our DFT code (1 atoms): 23 s on 8 vCPUs (AMD EPYC)."]}